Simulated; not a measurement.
{"formula": "TaV3Se8", "space_group": "R-3m", "property": "magnetocrystalline anisotropy and orbital moments", "method": {"name": "r²SCAN with spin–orbit coupling, in the projected form, by second variation, summed by tetrahedra, without the spins' canting", "program": "dft", "known_error": "On 20 ferromagnetic metals in our tests, given their measured structures and orders, it had the measured easy direction for 16 and the anisotropy constant within a factor of two for 10, but another order can reverse its sign. r²SCAN has no unique form for spins that can tilt. On 60 random magnets with small cells, in the DFT code but with smearing, older PAW data and coarser k-meshes, the spin–orbit part in its multicollinear form, which we trust less, differed from the projected form's by a median of 21%, and had the other sign for 6."}, "notes": ["With so heavy an element, second variation can be a third off a self-consistent result.", "The anisotropy is for 0 K, and includes the dipolar energy. We haven't tested the orbital moments against measurements.", "An element's sites are numbered as they come in the structure.", "The remaining notes are on the crystal's structure and ground state.", "Without a U, r²SCAN+rVV10 can turn an insulating sulfide or selenide with moments into a metal, as r²SCAN did GaV₄S₈ in our tests, though most such metals had no gap in HSE06 either.", "r²SCAN+rVV10 can give a metal moments that are too large, or that the real one lacks, and can choose the wrong order."], "caution": "The crystal's structure or ground state is in some doubt; see the notes after the results.", "values": {"anisotropy_constant_MJ_per_m3": -1.82, "anisotropy_energy_meV_per_magnetic_atom": -0.99, "easy_plane_at_right_angles_to": "c", "direction_is_clear_of_the_k_point_error": true, "spin_magnetisation_T": 0.18, "orbital_moments_μB": {"spins along c": {"Ta": 0.001, "V": -0.025, "Se1": 0.007, "Se2": 0.002}, "spins along a": {"Ta": -0.012, "V": -0.019, "Se1": 0.012, "Se2": 0.008}}}, "structure": {"cell": {"a": 6.917, "c": 18.927}, "sites": [["Ta", "3a", 0, 0, 0], ["V", "9e", 0.5, 0, 0], ["Se", "6c", 0, 0, 0.2533], ["Se", "18h", 0.1642, 0.8358, 0.5841]], "relaxed_in": "r²SCAN+rVV10", "starting_structure": "a calculated one from the Alexandria database"}, "ground_state": {"method": "r²SCAN+rVV10", "program": "dft", "energy_above_hull_meV_per_atom": 17, "magnetic_order": "ferromagnetic", "kind_of_order_is_decided_in_this_method": false}, "notes_on_the_results": {"notes": ["Spin–orbit coupling is added to the collinear state by second variation. In r²SCAN the spin moments within atomic spheres are Ta 0.13, V 1.44, Se1 −0.15, Se2 −0.09 μB.", "The spins lie in the plane at right angles to c. Along c they cost 0.99 meV per magnetic atom more, so K = −1.82 MJ/m³, to within about 0.10 from the k-points and how they are summed.", "In meV per magnetic atom, the energy along a less that along c is made of −1.01 from spin–orbit coupling in second variation with smearing, +0.03 from removing the smearing and −0.01 from the dipolar fields between the atoms (without a sample's shape). Half the change in each element's spin–orbit energy is Ta −0.10, V +0.01, Se −0.82. That splits what two elements cause together equally between them, and would add up to the first part if second order were exact.", "Orbital moments are means over a site's atoms, projected on orthogonalised (Löwdin) atomic orbitals, in second variation, and positive where parallel to the atom's spin.", "The anisotropy field 2|K|/M would be 24.9 T, but no field, magnetic hardness or energy product is given as a value where μ₀M is under 0.2 T.", "The dipolar part is summed over the spin density of the run without spin–orbit coupling. It leaves out each atom's field on itself, taking an atom to be all the points that lie nearest to it.", "In its projected form, r²SCAN sees the spin density only along the direction that is being tested, so a tilt of the spins away from that direction has no exchange field. Symmetry lets the spins cant when they lie along some of these directions. The projected form leaves out the energy of that canting, which can exceed the whole anisotropy, and reverse its sign.", "The finest k-mesh has 1,568 points. The directions' energies are summed on it by tetrahedra, which have no smearing but converge more slowly with the k-mesh. The density, the spin and orbital moments and the elements' shares have a Gaussian smearing of 0.1 eV. The PAW data and the cutoff, of 495 eV, are the defaults of the DFT code.", "The remaining notes are on the crystal's structure and ground state.", "The magnetic order is undecided, since the lowest states are too close to rank with confidence."]}, "run_times": {"this_property": ["r²SCAN single point (12 atoms, 196 k-points, spin-polarised): 66 s on 4 vCPUs (Intel Xeon).", "NumPy and SciPy, dipolar sum over the spin density: 14 s on 4 vCPUs (Intel Xeon).", "r²SCAN single point with force-theorem magnetic anisotropy, continued from the converged state (12 atoms, 196 k-points, 1,568-point k-mesh for the non-self-consistent bands, spin-polarised): 9.4 min on 4 vCPUs (Intel Xeon).", "Together these used 43 vCPU-minutes."]}}